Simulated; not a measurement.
{"formula": "C20H40Cl2CoN8O6", "space_group": "P-1", "property": "electric field gradients and quadrupole couplings", "method": {"name": "r²SCAN+rVV10", "program": "dft", "known_error": "In our tests on 74 crystals, none a known magnet or with a U, 83 quadrupole couplings lay typically 10% from the measured ones, but small ones can be far off, and in four salts with nearly degenerate d orbitals Fe's Mössbauer splittings were mostly 1.6 to 3 times too large."}, "notes": ["The gradients are for atoms at rest. Vzz is the tensor's principal value of largest size. A coupling is the size of eQVzz/h, for the isotope's tabulated quadrupole moment Q (Stone, IAEA, INDC(NDS)-0833, 2021). A site's number counts its element's sites in the structure's order.", "The gradients are those of the magnetic state, whose order, uneven filling of the orbitals or slight distortion can give a site a gradient or an asymmetry that the structure's symmetry forbids. Where it makes a site's atoms differ, the largest is given. An NQR line leaves out the hyperfine field of that order, which would split it.", "Our tests had no ²H, and no ¹⁴N in a molecule. Where water or a CH₃, NH₃ or NH₄ group turns, a measured coupling is an average, and can be far smaller.", "The remaining notes are on the crystal's structure and ground state.", "Without a U, the gap in r²SCAN+rVV10 of a compound with moments on an open d shell can be several times too narrow.", "r²SCAN+rVV10 can choose the wrong magnetic order, or give one to a crystal that really has none."], "caution": "Some of these results are doubtful; see the notes after them.", "structure": {"cell": {"a": 7.763, "b": 9.813, "c": 10.168, "alpha": 115.2, "beta": 90.61, "gamma": 95.24}, "sites": [["N", "2i", 0.0724, 0.033, 0.2123], ["N", "2i", 0.1773, 0.9941, 0.394], ["N", "2i", 0.2362, 0.9199, 0.9133], ["N", "2i", 0.4273, 0.7667, 0.7919], ["H", "2i", 0.0172, 0.4516, 0.7614], ["H", "2i", 0.0442, 0.2693, 0.3366], ["H", "2i", 0.085, 0.3233, 0.1281], ["H", "2i", 0.1391, 0.2552, 0.9678], ["H", "2i", 0.1427, 0.8146, 0.1797], ["H", "2i", 0.1819, 0.5525, 0.2303], ["H", "2i", 0.1774, 0.2185, 0.5644], ["H", "2i", 0.2128, 0.6872, 0.879], ["H", "2i", 0.197, 0.8004, 0.4241], ["H", "2i", 0.2251, 0.9714, 0.5843], ["H", "2i", 0.3161, 0.5454, 0.0433], ["H", "2i", 0.3203, 0.5573, 0.524], ["H", "2i", 0.3575, 0.1175, 0.8968], ["H", "2i", 0.3571, 0.352, 0.2682], ["H", "2i", 0.4035, 0.0763, 0.2535], ["H", "2i", 0.4655, 0.6312, 0.1592], ["H", "2i", 0.4507, 0.5428, 0.7442], ["H", "2i", 0.4815, 0.8786, 0.3422], ["H", "2i", 0.5128, 0.6606, 0.5124], ["H", "2i", 0.4981, 0.8431, 0.4963], ["Co", "1a", 0, 0, 0], ["C", "2i", 0.0847, 0.1669, 0.3364], ["C", "2i", 0.1294, 0.9313, 0.2507], ["C", "2i", 0.1505, 0.1446, 0.4502], ["C", "2i", 0.2572, 0.917, 0.4704], ["C", "2i", 0.2807, 0.7804, 0.8647], ["C", "2i", 0.3601, 0.999, 0.8697], ["C", "2i", 0.4525, 0.9217, 0.4572], ["C", "2i", 0.4612, 0.5729, 0.5451], ["C", "2i", 0.4791, 0.905, 0.7942], ["C", "2i", 0.503, 0.6269, 0.7074], ["O", "2i", 0.0819, 0.5057, 0.2605], ["O", "2i", 0.0995, 0.2263, 0.0441], ["O", "2i", 0.34, 0.622, 0.1436], ["Cl", "2i", 0.243, 0.3645, 0.8322]], "relaxed_in": "r²SCAN+rVV10", "starting_structure": "a measured one from the Crystallography Open Database"}, "values": {"sites": {"N1": {"Vzz_1e21_V_per_m2": -5.85, "asymmetry": 0.32, "isotope": "14N", "quadrupole_coupling_size_MHz": 2.89, "highest_NQR_line_MHz": 2.4}, "N2": {"Vzz_1e21_V_per_m2": -4.49, "asymmetry": 0.11, "isotope": "14N", "quadrupole_coupling_size_MHz": 2.22, "highest_NQR_line_MHz": 1.72}, "N3": {"Vzz_1e21_V_per_m2": -5.73, "asymmetry": 0.35, "isotope": "14N", "quadrupole_coupling_size_MHz": 2.83, "highest_NQR_line_MHz": 2.37}, "N4": {"Vzz_1e21_V_per_m2": -4.67, "asymmetry": 0.12, "isotope": "14N", "quadrupole_coupling_size_MHz": 2.31, "highest_NQR_line_MHz": 1.8}, "H1": {"Vzz_1e21_V_per_m2": 3.77, "asymmetry": 0.11, "isotope": "2H", "quadrupole_coupling_size_MHz": 0.26, "highest_NQR_line_MHz": 0.202}, "H2": {"Vzz_1e21_V_per_m2": 2.92, "asymmetry": 0.09, "isotope": "2H", "quadrupole_coupling_size_MHz": 0.202, "highest_NQR_line_MHz": 0.156}, "H3": {"Vzz_1e21_V_per_m2": 3.06, "asymmetry": 0.14, "isotope": "2H", "quadrupole_coupling_size_MHz": 0.212, "highest_NQR_line_MHz": 0.166}, "H4": {"Vzz_1e21_V_per_m2": 3.65, "asymmetry": 0.13, "isotope": "2H", "quadrupole_coupling_size_MHz": 0.253, "highest_NQR_line_MHz": 0.197}, "H5": {"Vzz_1e21_V_per_m2": 2.86, "asymmetry": 0.11, "isotope": "2H", "quadrupole_coupling_size_MHz": 0.198, "highest_NQR_line_MHz": 0.154}, "H6": {"Vzz_1e21_V_per_m2": 3.29, "asymmetry": 0.12, "isotope": "2H", "quadrupole_coupling_size_MHz": 0.227, "highest_NQR_line_MHz": 0.177}, "H7": {"Vzz_1e21_V_per_m2": 2.78, "asymmetry": 0.1, "isotope": "2H", "quadrupole_coupling_size_MHz": 0.192, "highest_NQR_line_MHz": 0.149}, "H8": {"Vzz_1e21_V_per_m2": 2.91, "asymmetry": 0.1, "isotope": "2H", "quadrupole_coupling_size_MHz": 0.201, "highest_NQR_line_MHz": 0.156}, "H9": {"Vzz_1e21_V_per_m2": 2.69, "asymmetry": 0.08, "isotope": "2H", "quadrupole_coupling_size_MHz": 0.186, "highest_NQR_line_MHz": 0.143}, "H10": {"Vzz_1e21_V_per_m2": 2.66, "asymmetry": 0.07, "isotope": "2H", "quadrupole_coupling_size_MHz": 0.184, "highest_NQR_line_MHz": 0.141}, "H11": {"Vzz_1e21_V_per_m2": 3.59, "asymmetry": 0.13, "isotope": "2H", "quadrupole_coupling_size_MHz": 0.248, "highest_NQR_line_MHz": 0.194}, "H12": {"Vzz_1e21_V_per_m2": 2.67, "asymmetry": 0.03, "isotope": "2H", "quadrupole_coupling_size_MHz": 0.185, "highest_NQR_line_MHz": 0.14}, "H13": {"Vzz_1e21_V_per_m2": 2.96, "asymmetry": 0.09, "isotope": "2H", "quadrupole_coupling_size_MHz": 0.204, "highest_NQR_line_MHz": 0.158}, "H14": {"Vzz_1e21_V_per_m2": 2.68, "asymmetry": 0.06, "isotope": "2H", "quadrupole_coupling_size_MHz": 0.185, "highest_NQR_line_MHz": 0.142}, "H15": {"Vzz_1e21_V_per_m2": 3.04, "asymmetry": 0.1, "isotope": "2H", "quadrupole_coupling_size_MHz": 0.21, "highest_NQR_line_MHz": 0.163}, "H16": {"Vzz_1e21_V_per_m2": 3.79, "asymmetry": 0.12, "isotope": "2H", "quadrupole_coupling_size_MHz": 0.262, "highest_NQR_line_MHz": 0.204}, "H17": {"Vzz_1e21_V_per_m2": 2.62, "asymmetry": 0.08, "isotope": "2H", "quadrupole_coupling_size_MHz": 0.181, "highest_NQR_line_MHz": 0.14}, "H18": {"Vzz_1e21_V_per_m2": 2.71, "asymmetry": 0.02, "isotope": "2H", "quadrupole_coupling_size_MHz": 0.187, "highest_NQR_line_MHz": 0.141}, "H19": {"Vzz_1e21_V_per_m2": 2.77, "asymmetry": 0.03, "isotope": "2H", "quadrupole_coupling_size_MHz": 0.191, "highest_NQR_line_MHz": 0.145}, "H20": {"Vzz_1e21_V_per_m2": 2.81, "asymmetry": 0.04, "isotope": "2H", "quadrupole_coupling_size_MHz": 0.194, "highest_NQR_line_MHz": 0.148}, "Co": {"Vzz_1e21_V_per_m2": 13.6, "asymmetry": 0.46, "isotope": "59Co", "quadrupole_coupling_size_MHz": 138, "highest_NQR_line_MHz": 28.9}, "C1": {"Vzz_1e21_V_per_m2": -1.89, "asymmetry": 0.07}, "C2": {"Vzz_1e21_V_per_m2": -2.0, "asymmetry": 0.18}, "C3": {"Vzz_1e21_V_per_m2": -2.54, "asymmetry": 0.48}, "C4": {"Vzz_1e21_V_per_m2": 3.63, "asymmetry": 0.22}, "C5": {"Vzz_1e21_V_per_m2": -1.78, "asymmetry": 0.36}, "C6": {"Vzz_1e21_V_per_m2": -1.97, "asymmetry": 0.11}, "C7": {"Vzz_1e21_V_per_m2": 0.67, "asymmetry": 0.93}, "C8": {"Vzz_1e21_V_per_m2": -0.62, "asymmetry": 0.88}, "C9": {"Vzz_1e21_V_per_m2": -2.27, "asymmetry": 0.61}, "C10": {"Vzz_1e21_V_per_m2": 3.52, "asymmetry": 0.3}, "O1": {"Vzz_1e21_V_per_m2": -13.0, "asymmetry": 0.87, "isotope": "17O", "quadrupole_coupling_size_MHz": 8.04, "highest_NQR_line_MHz": 2.17}, "O2": {"Vzz_1e21_V_per_m2": -14.3, "asymmetry": 0.63, "isotope": "17O", "quadrupole_coupling_size_MHz": 8.85, "highest_NQR_line_MHz": 2.49}, "O3": {"Vzz_1e21_V_per_m2": -13.9, "asymmetry": 0.8, "isotope": "17O", "quadrupole_coupling_size_MHz": 8.6, "highest_NQR_line_MHz": 2.35}, "Cl": {"Vzz_1e21_V_per_m2": 1.3, "asymmetry": 0.64, "Vzz_axis": "at 64° to the line to its nearest atom, an H", "isotope": "35Cl", "quadrupole_coupling_size_MHz": 2.58, "highest_NQR_line_MHz": 1.37}}}, "ground_state": {"method": "r²SCAN+rVV10", "program": "dft", "energy_above_hull_meV_per_atom": 134, "magnetic_order": "ferromagnetic", "kind_of_order_is_decided_in_this_method": false}, "notes_on_the_results": {"notes": ["By Löwdin's projections, Cl's p orbital along the axis of Vzz holds 1.87 electrons, and the two across it 1.90 each on average. These counts move charge from anions to cations, so they compare only between sites with like neighbours, and to about 0.03 electron. In our tests an imbalance of under 0.2 electron followed the gradient poorly.", "Where the asymmetry is near 1, Vzz's sign and axis say little.", "The remaining notes are on the crystal's structure and ground state.", "Its volume ends 5% smaller than in the measured structure from which it began. The calculation leaves out thermal and zero-point expansion.", "The magnetic order is undecided, since the lowest states are too close to rank with confidence. The spins lie 7.8 Å or more apart and hardly couple, so they would be paramagnetic at all but the lowest temperatures."]}, "run_times": {"this_property": ["r²SCAN+rVV10 single point with electric field gradients (77 atoms, 64 k-points, spin-polarised): 3.5 min on 16 vCPUs (AMD EPYC).", "r²SCAN+rVV10 single point (77 atoms, 64 k-points, spin-polarised): 4.1 min on 16 vCPUs (AMD EPYC).", "Together these used 2.0 vCPU-hours."]}}